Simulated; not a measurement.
{"formula": "Al2CS", "space_group": "P-4m2", "property": "point defect", "of": {"defect": "S vacancy"}, "method": {"name": "DD-RSH-CAM supercell at one k-point, with the atoms held where r²SCAN left them after a search in PBEsol, and corrected for its size", "program": "VASP 6.6.1, with our DFT code for the band gap and the permittivities, and pydefect 0.10.1 for the correction", "known_error": "Seven anion vacancies' levels were 0.2 eV from measured ones on average."}, "notes": ["Charges from +2 to 0 were calculated, in a supercell of 64 atoms whose images lie 10.3 Å apart. There, at one mean-value k-point, away from Γ, VASP relaxed seven defect structures with PBEsol, and then, with r²SCAN, the best at each charge that the defect held. A relaxation stops, often at its first step in the second functional, once it is predicted to gain under 4 meV more in the first or 8 meV in the second, and that gain is counted. One that runs out of steps may have up to 50 meV left. The size correction (after Kumagai and Oba) uses a static permittivity of 9.4 to 11.0 by axis."], "caution": "Some of these results are doubtful; see the notes after them.", "values": {"host_band_gap_eV": 1.53, "stable_charges": [2, 1, 0], "further_charges_may_be_stable": true, "transition_levels": [{"charges": "+2/+1", "above_valence_band_eV": 1.04, "below_conduction_band_eV": 0.49}, {"charges": "+1/0", "above_valence_band_eV": null, "below_conduction_band_eV": null}]}, "structure": {"cell": {"a": 3.443, "c": 5.131}, "sites": [["Al", "2g", 0, 0.5, 0.1885], ["C", "1a", 0, 0, 0], ["S", "1c", 0.5, 0.5, 0.5]], "relaxed_in": "r²SCAN", "starting_structure": "a calculated one from the Open Quantum Materials Database"}, "ground_state": {"method": "r²SCAN", "program": "our DFT code", "energy_above_hull_meV_per_atom": 48, "magnetic_order": "none"}, "notes_on_the_results": {"notes": ["VASP then ran DD-RSH-CAM on three of the defect's structures and on the perfect cell, with the atoms held. Those are the states that were stable in r²SCAN or might become so, and the hybrid hasn't tested any other charge. The valence-band top is the perfect cell's highest level, moved by r²SCAN's step from its k-point to the true top, and the gap of 1.5 eV is DD-RSH-CAM's by our DFT code. DD-RSH-CAM's share of exact exchange falls from 100% at short range to 16% at long range, which is the inverse of the crystal's electronic permittivity, and is half way between at 0.4 Å.", "A carrier that is widely spread in r²SCAN isn't shown to be localised in the hybrid. In so small a cell its exchange with itself and the size correction then make its level too deep, so that isn't settled.", "As the Fermi level rises through the gap, the defect's charge goes from +2 to +1, then 0. (+2/+1) lies 1.04 eV above the valence-band top and 0.49 eV below the conduction-band bottom. (+1/0) isn't settled, and came out 1.32 eV above the valence-band top and 0.20 eV below the conduction-band bottom. No negative state was found to be stable in the gap.", "Counting from the valence-band top, the study from r²SCAN's energies, in HSE06's gap of 1.2 eV, has (+2/+1) at 0.85 eV; (+1/0) not settled. That puts (+2/+1) 0.34 eV below HSE06's conduction-band bottom.", "At a charge of +2, its 4 nearest Al (at first 2.35 Å away) move about 0.25 Å outwards. At a charge of +1, with one unpaired electron and 40% of the atoms' spin on four Al, its 4 nearest Al (at first 2.35 Å away) move about 0.05 Å outwards. At a charge of 0, its 4 nearest Al (at first 2.35 Å away) move about 0.1 Å inwards.", "No run was made at a negative charge, since the search stops where PBEsol shows no level of the defect's own for more electrons, so such a state isn't ruled out.", "The remaining notes are on the crystal's structure and ground state.", "The crystal lies 48 meV per atom above another structure of this formula, one from OQMD in space group I-42d.", "At its size, the gap in r²SCAN is typically 20 to 40% too narrow, by our tests, and can be under half the real one."]}, "run_times": {"this_property": ["Our DFT code, r²SCAN DFPT permittivity and Born charges with their ground state (4 atoms, 256 k-points, further k-points of its own for the field's response): 18 s on 4 vCPUs (AMD EPYC).", "Our DFT code, RPA@r²SCAN dielectric matrix at one q-point with its ground state (4 atoms, 8 k-points, 546 empty bands, 150 eV screening cutoff): 6 s on 4 vCPUs (Intel Xeon).", "Our DFT code, DD-RSH-CAM single point (4 atoms, 256 k-points): 8 s on 16 vCPUs (Intel Xeon).", "Our DFT code, DD-RSH-CAM's screened stand-in single point with band energies (4 atoms, 256 k-points, bands at 1 k-point): 13 s on 16 vCPUs (Intel Xeon).", "Our DFT code, r²SCAN single point (4 atoms, 150 k-points): 5 s on 4 vCPUs (Intel Xeon).", "Our DFT code, HSE06 single point with band energies (4 atoms, 256 k-points, bands at 1 k-point): 13 s on 16 vCPUs (Intel Xeon).", "Our DFT code, r²SCAN single point with band energies (4 atoms, 432 k-points, bands at 4 k-points): 8 s on 4 vCPUs (Intel Xeon).", "Our DFT code, r²SCAN DFPT Γ-point phonons, permittivity and Born charges with their ground state (4 atoms, 256 k-points, further k-points of its own for the field's response): 20 s on 4 vCPUs (AMD EPYC).", "pydefect, finite-size charge corrections, 8 runs: 2 to 3 s each on 4 vCPUs, summing to 17 s.", "Its runs, timed or not, include those on the perfect crystal, and the semilocal search for the defect's structures."]}}